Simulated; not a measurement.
{"formula": "K2LiAlBi2", "space_group": "Ibam", "property": "band gap", "method": {"name": "HSE06, without phonons or spin–orbit coupling, but for the values that name the coupling", "program": "dft", "known_error": "In our tests on 56 compounds of Tl, Pb or Bi, HSE06 without spin–orbit coupling missed the measured gap by 0.5 eV on average, and was usually too wide."}, "notes": ["The change that spin–orbit coupling makes to the gap is from HSE06 made self-consistent with it.", "The gap with the coupling is the one to compare with measurement.", "In our tests on 16 gaps under 4 eV, HSE06 with the coupling was 0.2 eV narrower than measured on average, and it can be 1 eV narrower in an ionic crystal.", "The remaining notes are on the crystal's structure and ground state.", "The ground state's two gaps alone don't show whether spin–orbit coupling has inverted the bands."], "structure": {"cell": {"a": 6.808, "b": 16.058, "c": 6.85}, "sites": [["K", "8j", 0.2354, 0.1695, 0], ["Li", "4a", 0, 0, 0.25], ["Al", "4b", 0.5, 0, 0.25], ["Bi", "8j", 0.2303, 0.4008, 0]], "relaxed_in": "r²SCAN+rVV10", "starting_structure": "a calculated one, made by putting other elements into a structure from the Materials Project or the Crystallography Open Database and relaxing it with the learned potential PET-OMat"}, "values": {"band_gap_eV": 1.24, "gap_type": "direct", "valence_top_at": "Γ", "conduction_bottom_at": "Γ", "least_direct_gap_eV": 1.24, "band_gap_with_spin_orbit_eV": 0.63, "least_direct_gap_with_spin_orbit_eV": 0.63}, "ground_state": {"method": "r²SCAN+rVV10", "program": "dft", "energy_above_hull_meV_per_atom": 0, "band_gap_eV": 1.13, "band_gap_with_spin_orbit_eV": 0.6, "magnetic_order": "none"}, "run_times": {"this_property": ["HSE06 single point with band energies, 3 runs (12 atoms): from 16 s (9 k-points, bands at 6 k-points) to 30 s (48 k-points, bands at 3 k-points) on 16 vCPUs (Intel Xeon), summing to 65 s.", "HSE06+SOC single point with band energies (12 atoms, 3×3×3 k-mesh, bands at 1 k-point): 51 s on 32 vCPUs (Intel Xeon).", "Together these used 45 vCPU-minutes."]}}